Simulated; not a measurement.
{"formula": "Y2Cu2Ag", "space_group": "P4/mbm", "property": "plasma frequency and Fermi velocity", "method": {"name": "r²SCAN", "program": "The DFT code and BoltzTraP2 26.3.1", "known_error": "In our tests on 28 metals, its plasma frequencies missed the measured ones by 13% in the median and were mostly too high, most of all in the magnets Fe and FeSn, at 1.7 and 2.6 times the measured."}, "notes": ["BoltzTraP2 interpolated the bands from 270 irreducible k-points. The sums over the Fermi surface are at 300 K, without spin–orbit coupling. The plasma frequency is Drude's, unscreened. All electrons are taken to have one mean free path λ, which isn't calculated. Correlations that make electrons heavier are left out."], "caution": "The crystal's structure or ground state is in some doubt; see the notes after the results.", "values": {"plasma_frequency_eV": 4.09, "rms_fermi_velocity_1e5_m_per_s": 3.97, "resistivity_times_mean_free_path_1e-16_ohm_m2": 13.6, "lowest_plasma_frequency_eV": 4.01, "highest_plasma_frequency_eV": 4.24, "resistivity_times_mean_free_path_along_best_axis_1e-16_ohm_m2": 11.3, "resistivity_times_mean_free_path_along_worst_axis_1e-16_ohm_m2": 15.1}, "structure": {"cell": {"a": 7.411, "c": 3.703}, "sites": [["Y", "4g", 0.1784, 0.6784, 0], ["Cu", "4h", 0.3821, 0.8821, 0.5], ["Ag", "2b", 0, 0, 0.5]], "relaxed_in": "r²SCAN", "starting_structure": "a calculated one from the Alexandria database"}, "ground_state": {"method": "r²SCAN", "program": "dft", "energy_above_hull_meV_per_atom": 31, "magnetic_order": "none"}, "notes_on_the_results": {"notes": ["The plasma frequency is 4.01 eV in the ab plane and 4.24 along c, with a root mean square of 4.09. On their own k-mesh, these sums have 0.83 states per eV and atom at the Fermi level.", "The resistivity times λ is 15.1 × 10⁻¹⁶ Ω m² in the ab plane and 11.3 along c, with a harmonic mean of 13.6.", "The remaining notes are on the crystal's structure and ground state.", "Another structure of this formula, one from Alexandria in space group Cmmm, lies 24 meV per atom below the crystal."]}, "run_times": {"this_property": ["r²SCAN single point with band energies (10 atoms, 216 k-points, bands at 48 k-points): 12 s on 4 vCPUs (AMD EPYC).", "r²SCAN single point with band energies, 4 runs (10 atoms, 216 k-points): from 10 s (bands at 270 k-points) to 13 s (bands at 117 k-points) on 16 vCPUs (AMD EPYC), summing to 45 s.", "BoltzTraP2, band interpolation and Boltzmann transport, 3 runs (10 atoms, 8 bands): from 6 s (48 irreducible k-points) to 8 s (270 irreducible k-points) on 4 vCPUs (AMD EPYC), summing to 21 s.", "Together these used 14 vCPU-minutes."]}}